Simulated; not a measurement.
{"property": "binding of a point defect to a dislocation", "host": "AlAs", "host_structure": "zinc-blende", "dislocation": "perfect 60° dislocation", "burgers_vector": "1/2⟨110⟩, 4.02 Å long", "line": "⟨110⟩", "glide_plane": "{111}", "core": "As core", "form": "glide set, with a 5/7 ring and a single period (rings as seen along the line)", "defect": "Al vacancy", "series": ["Substitutes for Al, and its vacancy, at the perfect 60° dislocation (As core) in AlAs, by defect", "Al vacancy at the dislocations of AlAs, by dislocation"], "definition": "The defect's energy in the perfect crystal less that at its best place found at the core, each over the same cell without it, so that a positive value means attraction. The defect is defined by the atoms added and removed, and may take any shape. The main value has the Fermi level at the middle of each method's own gap, and on each side the charge that HSE06 makes stable there, among those found. The cores' own bands keep their filling.", "cell": "A periodic cell of 576 atoms, 16.1 Å long along the line, has two straight dislocations of opposite sign. Each lies 20 Å from the nearest other, and the cell was strained to cancel its mean stress, except along the line. They were begun undissociated, and the cell is too small for widely split partials. The two cores are chemically unlike, and can carry opposite charges, which shifts each one's electrostatic potential. One dislocation takes the defect.", "method": "Plane-wave PAW DFT in our DFT code, at 0 K, with no vibrations or spin–orbit coupling. Every run has a cutoff of 330 eV (the middle of its fade, and below the program's default for many elements), with our DFT code's larger frozen core for As, and Gaussian smearing of 0.01 eV. r²SCAN relaxed the structures, at its own lattice. The values in HSE06 and a dielectric-dependent r²SCAN hybrid (12.1% exact exchange, which is 1/ε∞ in r²SCAN) are single points on those. Each supercell's energy follows our DFT code's search for lower electronic states, magnetic ones included. The reference is a perfect supercell of 576 atoms with the same length along the line. Forces are under 0.02 eV/Å, at the k-point (¼, ¼, ¼). Charged cells have Kumagai and Oba's correction, with r²SCAN's static permittivity (a mean of 10.3), and the two cells are aligned by the potential at the atoms farthest from the cores. A charge counts only where our own test finds its carriers bound to the defect, and not spread through the cell or along a core. A carrier that only a hybrid's own relaxation would trap is missed.", "search": "At the core the learned potential PET-MAD made 55 relaxations, from unlike sites and from random leaps. At each charge of the main search another learned potential relaxed 35 starts. In 192 more in all, a neighbour had filled the vacancy. DFT relaxed 55 structures: the lowest of those and some sites picked for their strain or bonding, and at other charges its own lowest and some with a bond opened, and some in or beside the form in which the clean core traps a pair of carriers. The perfect crystal was searched likewise, with 21 in DFT.", "known_errors": "This kind of calculation missed its small check against measurements. In Si, r²SCAN binds neutral O 44% and neutral B 90% more strongly than measured, and neutral Au 53% more weakly, though measurements average over sites. A weaker check of sites, mostly against images of nitride alloys, passed with 9 of 10: in eight cases in GaN, AlN and diamond (four from one experiment) r²SCAN puts the solute on the observed side of the core, as its size alone would, and in GaN it picks the dislocation that gathers more Al, but not the one that gathers more Mg. Binding energies in other hosts, and the charge levels, are unchecked. In 15 repeats, a cell with 1.8 times the atoms changed r²SCAN's binding by 0.025 eV (3%) on average, and by up to 0.08 eV (20%) for a charged dopant in GaAs. In 5, a longer line changed it by 0.016 eV (1%) on average. In 29 random cases, two searches from different seeds, one twice as wide and neither with exchanges of atoms, gave main values within 0.05 eV in 25. For a vacancy and an interstitial in SiC they differed by 0.6 and 0.7 eV (19 and 66%). In 6 cases the energy at some charge differed by over 0.1 eV, so the other charges and the levels are less sure. On 67 bindings in 14 semiconductors, r²SCAN in VASP differed by 0.024 eV (2%) on average, and at most by 0.18 eV (43%), for Cu in InP. That leaves out five in which VASP ended in another spin state, and those in which it gave no value. In 58 tests of r²SCAN, PBEsol and RPBE on small cells, these settings gave forces within 0.5% of those at 600 eV with the default cores.", "doubts": ["A charged defect's binding here includes the electrostatic potential of a charged line, which depends on the distance to the other core, and in a real crystal on its screening."], "charge": {"at_the_core": 1, "in_the_perfect_crystal": -2}, "binding_energy_eV": {"r²SCAN": 2.14, "HSE06": 2.58, "dielectric-dependent r²SCAN hybrid": 2.34}, "agreement": "All find attraction. They span 0.44 eV, or 19% of their mean size.", "by_charge": {"+3": {"r²SCAN at the core": "2 As + 1 Al at 2.28–2.69 Å from the defect's middle, 0.0 μB, but not stable while the clean core is neutral, so the core itself may hold these carriers", "r²SCAN in the perfect crystal": "1 As at 2.28 Å from the defect's middle, 0.0 μB"}, "+2": {"r²SCAN at the core": "2 As + 1 Al at 2.27–2.66 Å from the defect's middle, 1.0 μB, but not stable while the clean core is neutral, so the core itself may hold these carriers", "r²SCAN in the perfect crystal": "1 As + 3 Al at 2.29–2.66 Å from the defect's middle, 1.0 μB"}, "+1": {"r²SCAN at the core": "2 As + 2 Al at 1.82–2.58 Å from the defect's middle, 0.0 μB", "r²SCAN in the perfect crystal": "3 Al + 1 As at 2.18–2.37 Å from the defect's middle, 0.0 μB", "binding_eV": {"r²SCAN": 3.1, "HSE06": 3.1}}, "0": {"r²SCAN at the core": "2 As + 2 Al at 1.87–2.52 Å from the defect's middle, 1.0 μB", "r²SCAN in the perfect crystal": "4 As at 2.41–2.43 Å from the defect's middle, 3.0 μB", "binding_eV": {"r²SCAN": 2.48, "HSE06": 2.63}}, "−1": {"r²SCAN at the core": "2 As + 2 Al at 2.10–2.63 Å from the defect's middle, 0.0 μB", "r²SCAN in the perfect crystal": "4 As at 2.22–2.51 Å from the defect's middle, 2.0 μB", "binding_eV": {"r²SCAN": 2.01, "HSE06": 2.13}}, "−2": {"r²SCAN at the core": "4 As at 2.00–2.56 Å from the defect's middle, 1.0 μB", "r²SCAN in the perfect crystal": "4 As at 2.24–2.47 Å from the defect's middle, 1.0 μB", "binding_eV": {"r²SCAN": 1.07, "HSE06": 1.05}}, "−3": {"r²SCAN at the core": "3 As at 1.93–2.40 Å from the defect's middle, 0.0 μB", "r²SCAN in the perfect crystal": "4 As at 2.24 Å from the defect's middle, 0.0 μB", "binding_eV": {"r²SCAN": 0.59, "HSE06": 0.61}}}, "charge_levels": {"about": "Transitions between the charges that count, in eV above the perfect crystal's valence edge, so with no shallow, hydrogen-like ones. HSE06 has only the charges that r²SCAN makes stable, or nearly so, in or near its gap, at the core or in the crystal. The core's are given only within the window in which the clean core stays neutral, as judged by the clean array's bands and by opening or forming a bond to trap two carriers, with like trials of one. Here it's narrowed by a deeper trap, which separate runs found by relaxing a guest's charged form without the guest.", "r²SCAN": {"crystal's_gap": 1.81, "in_the_perfect_crystal": {"+3/+1": 0.27, "+1/0": 0.34, "0/−1": 0.56, "−1/−2": 0.85, "−2/−3": 1.19}, "window": [0.59, 1.35], "at_the_core": {"+1/0": 0.96, "0/−1": 1.03}, "binding_eV_with_the_Fermi_level_at_the_window's_ends": [2.82, 1.36]}, "HSE06": {"crystal's_gap": 2.09, "in_the_perfect_crystal": {"+3/+1": 0.5, "+1/−1": 0.79, "−1/−2": 1.03, "−2/−3": 1.37}, "window": [0.83, 1.65], "at_the_core": {"+1/−1": 1.27}, "binding_eV_with_the_Fermi_level_at_the_window's_ends": [3.01, 1.23]}}, "by_place": {"about": "r²SCAN's binding at each unlike place that it relaxed, with the charge −3 there and in the perfect crystal. It leaves out 4 where the defect didn't hold that charge or the other dislocation changed, which may be lower.", "columns": ["x from the core's middle (Å)", "y", "the clean site's volume (% over the crystal's)", "nearest atoms", "binding (eV)"], "rows": [[-1.8, 0.8, -3.4, "3 As at 1.93–2.40 Å from the defect's middle", 0.59], [-2.2, 0.8, -3.4, "4 As at 2.00–2.53 Å from the defect's middle", 0.59], [1.0, 3.9, 9.2, "4 As at 2.27–2.64 Å from the defect's middle", 0.5], [-8.4, 10.7, 0.1, "4 As at 2.23–2.27 Å from the defect's middle", -0.04, "between the dislocations"]]}, "structures_in_r²SCAN": {"about": "Of the main states. Atoms are given in Å from the middle of the defect, with z along the line, and at the core y normal to {111}. The crystal's nearest neighbours are 2.46 Å apart.", "clean_core": {"period_ang": 4.02, "in_8.03_ang_of_line": {"rings_of_3_4_5_or_7_atoms": {"5": 2, "7": 6}, "atoms_without_their_four_usual_neighbours": {"As bonded to 2 Al and 1 As": 2, "As bonded to 3 Al and 1 As": 2}}, "shortest_and_longest_bonds_ang": {"Al–As": [2.38, 2.6], "As–As": [2.46, 2.46]}, "least_and_greatest_bond_angle_deg": [81, 135]}, "at_the_core": {"ang_from_the_core's_middle": 1.4, "side": "level with its middle", "nearest_atoms": "2 As + 2 Al at 1.82–2.58 Å from the defect's middle", "moment_added_to_the_cell_muB": 0.0, "charge_correction_eV": 0.07, "atoms": ["As -1.08 0.07 -1.46", "Al -0.41 1.03 1.97", "Al -0.75 -2.33 -0.65", "As 2.05 0.01 1.57", "As 2.06 -0.01 -2.40", "As 0.27 -3.11 1.49", "As -2.96 0.19 1.89", "As -0.03 -0.11 -3.70", "Al 2.55 -2.41 1.31", "As 0.04 3.38 -1.87", "As -3.47 0.00 -2.00", "As -0.04 3.48 2.09", "As -0.15 0.02 4.16", "As 0.50 -3.45 -2.39", "Al 4.17 1.05 0.75", "As -2.94 -3.25 -0.25", "Al -4.26 1.10 0.03", "Al -0.63 -2.38 3.67", "Al 2.63 -2.37 -2.66"]}, "in_the_perfect_crystal": {"nearest_atoms": "4 As at 2.24–2.47 Å from the defect's middle", "ang_off_its_site": 0.0, "host_atoms_that_moved_over_0.3_bonds": 0, "moment_added_to_the_cell_muB": 1.0, "charge_correction_eV": 0.29, "atoms": ["As 0.03 2.23 0.04", "As -2.10 -0.77 0.04", "As 1.08 -0.77 -1.81", "As 1.16 -0.82 2.02", "Al -1.08 3.21 -1.88", "Al -3.39 -0.05 -1.88", "Al 0.07 -0.05 -3.89", "Al -1.10 3.26 1.91", "Al -3.44 -0.05 1.91", "Al 2.20 3.26 -0.01", "Al -2.34 -3.16 -0.01", "Al 3.37 -0.04 -2.04", "Al 1.16 -3.16 -2.04", "Al 3.45 0.02 1.96", "Al 1.13 -3.27 1.96", "Al -0.03 0.02 3.99"]}}, "run_times": ["r²SCAN relaxation of the host alone in the dipole's cell, with a search for lower electronic states, in our DFT code (576 atoms): 31 s on one H100.", "a search of a defect's sites and shapes, with the learned potential PET-MAD, 2 runs (576 atoms): 143 to 630 s each on 16 vCPUs (AMD EPYC 9755, Intel Xeon).", "r²SCAN relaxation of the defect in the dipole's cell, with a search for lower electronic states, in our DFT code, 55 runs (575 atoms): 30 to 182 s each on one H100.", "relaxations with a learned potential, and not DFT, 26 runs (575 atoms): 4 to 14 s each on one shared H100.", "HSE06 single point of the defect in the dipole's cell, with a search for lower electronic states, in our DFT code, 7 runs (575 atoms): 48 to 58 s each on one H100.", "HSE06 single point of the host alone in the dipole's cell, with a search for lower electronic states, in our DFT code (576 atoms): 49 s on one H100.", "r²SCAN relaxation of carriers that the clean core traps, in the dipole's cell, with a search for lower electronic states, in our DFT code, 8 runs (576 atoms): 31 to 216 s each on one H100.", "r²SCAN relaxation of the host after the guest has left, in the dipole's cell, with a search for lower electronic states, in our DFT code (576 atoms): 41 s on one H100.", "HSE06 single point of carriers that the clean core traps, in the dipole's cell, with a search for lower electronic states, in our DFT code, 2 runs (576 atoms): 49 to 68 s each on one H100.", "dielectric-dependent r²SCAN hybrid single point of the defect in the dipole's cell, with a search for lower electronic states, in our DFT code (575 atoms): 68 s on one H100.", "dielectric-dependent r²SCAN hybrid single point of the host alone in the dipole's cell, with a search for lower electronic states, in our DFT code (576 atoms): 70 s on one H100.", "r²SCAN relaxation of the host alone in the perfect supercell, with a search for lower electronic states, in our DFT code (576 atoms): 24 s on one H100.", "r²SCAN relaxation of the defect in the perfect supercell, with a search for lower electronic states, in our DFT code, 21 runs (575 atoms): 27 to 171 s each on one H100.", "HSE06 single point of the defect in the perfect supercell, with a search for lower electronic states, in our DFT code, 7 runs (575 atoms): 46 to 97 s each on one H100.", "HSE06 single point of the host alone in the perfect supercell, with a search for lower electronic states, in our DFT code (576 atoms): 50 s on one H100.", "dielectric-dependent r²SCAN hybrid single point of the defect in the perfect supercell, with a search for lower electronic states, in our DFT code (575 atoms): 65 s on one H100.", "dielectric-dependent r²SCAN hybrid single point of the host alone in the perfect supercell, with a search for lower electronic states, in our DFT code (576 atoms): 72 s on one H100."]}